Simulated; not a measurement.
{"formula": "C2H10AlB5N2O10", "space_group": "Pc", "property": "surface energy and band edges", "of": {"face": "(0 0 1)", "terminations": ["B, with OH at 0.15 Å beneath it as cut", "H, with H at 0.30 Å and ON at 0.77 Å beneath it as cut"]}, "method": {"name": "r²SCAN+rVV10 on a slab", "program": "dft"}, "notes": ["The cut breaks 1.9 Al–O (1.74 Å) and 1.9 B–O (1.35 Å) bonds per nm², besides 5.7 H···O (1.65 to 1.71 Å) hydrogen bonds, for the two new faces together.", "The slab's two sides differ, so its energy and stress are their means, and any pair of numbers is in the order of the terminations.", "The slab is bare and stoichiometric. A learned potential (PET-OMat) chose its cut.", "The remaining notes are on the crystal's structure and ground state.", "The gap in r²SCAN+rVV10 is typically 20 to 30% too narrow, by our tests."], "caution": "Some of these results are doubtful; see the notes after them.", "structure": {"cell": {"a": 6.657, "b": 7.963, "c": 10.382, "beta": 98.04}, "sites": [["N", "2a", 0, 0.1068, 0], ["N", "2a", 0.0525, 0.3129, 0.6808], ["H", "2a", 0.0783, 0.0692, 0.7558], ["H", "2a", 0.0804, 0.4362, 0.7072], ["H", "2a", 0.1519, 0.1141, 0.043], ["H", "2a", 0.1384, 0.2826, 0.6074], ["H", "2a", 0.2591, 0.2128, 0.8336], ["H", "2a", 0.8017, 0.2205, 0.8511], ["H", "2a", 0.9085, 0.1346, 0.0718], ["H", "2a", 0.8992, 0.3048, 0.6435], ["H", "2a", 0.9636, -0.012, 0.9663], ["H", "2a", 0.9856, 0.3561, 0.9359], ["Al", "2a", 0.5016, 0.1953, 0.4801], ["B", "2a", 0.105, 0.262, 0.3686], ["B", "2a", 0.3682, 0.3158, 0.2167], ["B", "2a", 0.5589, 0.12, 0.0944], ["B", "2a", 0.5964, 0.4566, 0.6666], ["B", "2a", 0.7413, 0.2931, 0.2765], ["C", "2a", 0.0998, 0.1976, 0.7926], ["C", "2a", 0.9604, 0.2311, 0.8937], ["O", "2a", 0.169, 0.3202, 0.2572], ["O", "2a", 0.2377, 0.2118, 0.474], ["O", "2a", 0.3749, 0.1781, 0.1217], ["O", "2a", 0.406, 0.4765, 0.1585], ["O", "2a", 0.5387, 0.2799, 0.3271], ["O", "2a", 0.5712, -0.013, 0.4945], ["O", "2a", 0.6296, 0.3056, 0.6107], ["O", "2a", 0.7355, 0.1729, 0.1679], ["O", "2a", 0.7615, 0.4629, 0.2321], ["O", "2a", 0.9022, 0.2482, 0.3795]], "relaxed_in": "r²SCAN+rVV10", "starting_structure": "a measured one from the Crystallography Open Database", "slab": {"atoms": 120, "thickness_A": 20.6, "surface_cell": {"a": 6.66, "b": 7.96, "gamma": 90.0}}}, "values": {"mean_surface_energy_J_per_m2": null, "ionisation_energy_eV": null, "electron_affinity_eV": null}, "ground_state": {"method": "r²SCAN+rVV10", "program": "dft", "energy_above_hull_meV_per_atom": 46, "magnetic_order": "none"}, "notes_on_the_results": {"notes": ["As cut, the slab has an electric field inside, from a polar cut or from charge that passes between its sides, and it wasn't relaxed. Another termination of this face needn't have one. Such a field tilts a slab's levels, and makes its energy depend on its thickness. So its figures are unreliable, and none is given as a value."], "on_the_method": {"known_error": "None applies, since it gives no value."}}, "run_times": {"this_property": ["The learned potential PET-OMat, first guess at the structure, which DFT may not use (60 atoms): 20 s on 4 vCPUs (AMD EPYC).", "The learned potential PET-OMat, screening and relaxations of candidate slabs, 6 runs: from 7.3 min (at most 128 atoms, 1 face) to 20 min (at most 200 atoms, 7 faces) on 16 vCPUs, summing to 69 min.", "r²SCAN+rVV10 single point, 15 runs: from 17 s (60 atoms, 30 k-points) to 2.0 min (180 atoms, 8 k-points, cell with vacuum) on 16 vCPUs (Intel Xeon), summing to 12 min.", "r²SCAN+rVV10 relaxation in a fixed cell, 4 runs (6 k-points, cell with vacuum): from 78 s (120 atoms, 13 steps) to 2.1 min (180 atoms, 8 steps) on 16 vCPUs (Intel Xeon), summing to 7.0 min.", "r²SCAN+rVV10 single point with band energies, 4 runs: from 10 s (60 atoms, 12 k-points, bands at 1 k-point) to 3.3 min (180 atoms, 6 k-points, bands at 14 k-points, cell with vacuum) on 16 vCPUs (Intel Xeon), summing to 6.5 min.", "HSE06 single point, 3 runs: from 39 s (60 atoms, 12 k-points) to 2.0 min (120 atoms, 4 k-points, cell with vacuum) on 16 vCPUs (Intel Xeon), summing to 4.0 min.", "Together these used 26 vCPU-hours.", "These runs were for 5 cuts of its faces together."]}}